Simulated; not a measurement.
{"formula": "SrMg6Ni6", "space_group": "Immm", "property": "relaxed structure and formation energy", "method": {"name": "r²SCAN", "program": "dft", "known_error": "On alloys and other crystals with few anions or none in our tests, it missed measured formation enthalpies by 0.05 eV per atom and volumes by 1.5% on average. Its competing phases and elements may have used any of our builds. Put on one zero, their energies agreed within 0.13 meV per atom in nine of ten, but about one magnetic run in fifty ended in another state."}, "notes": ["A learned potential took the relaxation's first steps, and DFT finished it. No distortion of lower symmetry was looked for, except any that an order of spins or orbitals brings, so the crystal may be unstable against one.", "The hull is built from a list of measured and predicted phases of these elements, in the same method. Most of those were relaxed by a learned potential and then loosely by DFT, which in a few left the potential's cell as it was.", "In our tests the cohesive energies of 22 transition metals missed by 0.4 eV per atom on average, and a compound carries its elements' errors in proportion.", "The states at the Fermi level are averaged over about 0.1 eV.", "A label such as Mg1 counts that element's sites, in the structure's order.", "Our list of phases has no other structure of this formula, so none was compared."], "structure": {"cell": {"a": 5.133, "b": 8.845, "c": 9.033}, "sites": [["Sr", "2a", 0, 0, 0], ["Mg", "4g", 0, 0.3357, 0], ["Mg", "4i", 0, 0, 0.3491], ["Mg", "4j", 0.5, 0, 0.1932], ["Ni", "4h", 0, 0.2619, 0.5], ["Ni", "8k", 0.25, 0.25, 0.25]], "relaxed_in": "r²SCAN", "before_relaxation": {"source": "a calculated one from the Alexandria database", "space_group": "Immm", "cell": {"a": 5.172, "b": 8.935, "c": 9.108}, "sites": [["Sr", "2a", 0, 0, 0], ["Mg", "4g", 0, 0.3363, 0], ["Mg", "4i", 0, 0, 0.3488], ["Mg", "4j", 0.5, 0, 0.1922], ["Ni", "4h", 0, 0.2618, 0.5], ["Ni", "8k", 0.25, 0.25, 0.25]]}}, "values": {"formation_energy_eV_per_atom": -0.05, "energy_above_hull_meV_per_atom": 97, "cohesive_energy_eV_per_atom": 3.13, "band_gap_eV": 0.0, "states_at_fermi_level_per_eV_per_atom": 0.59, "unenhanced_sommerfeld_coefficient_mJ_per_K2_per_mol_of_atoms": 1.39, "density_g_per_cm3": 4.74, "volume_Å3_per_atom": 15.77, "magnetic_order": "none", "dimensions_of_bonding": 3, "is_polar": false, "nearest_neighbours_Å": {"Ni–Ni": 2.57, "Mg–Ni": 2.61, "Sr–Mg": 2.97}, "neighbours": {"Sr": "8 Mg (2 at 2.97, 4 at 3.10 and 2 at 3.15 Å) and 12 Ni (4 at 3.32 and 8 at 3.41 Å)", "Mg1": "6 Ni at 2.71 Å, 7 Mg (1 at 2.91, 2 at 3.13 and 4 at 3.25 Å) and 1 Sr at 2.97 Å", "Mg2": "6 Ni (2 at 2.69 and 4 at 2.71 Å), 7 Mg (1 at 2.73, 2 at 2.93 and 4 at 3.25 Å) and 1 Sr at 3.15 Å", "Mg3": "6 Ni (4 at 2.61 and 2 at 2.74 Å), 4 Mg (2 at 2.93 and 2 at 3.13 Å) and 2 Sr at 3.10 Å", "Ni1": "4 Ni at 2.60 Å, 6 Mg (2 at 2.69, 2 at 2.71 and 2 at 2.74 Å) and 2 Sr at 3.32 Å [distorted icosahedron]", "Ni2": "4 Ni (2 at 2.57 and 2 at 2.60 Å), 6 Mg (2 at 2.61 and 4 at 2.71 Å) and 2 Sr at 3.41 Å [icosahedron]"}, "lowest_mixture_of_other_formulas": [{"formula": "MgNi2", "space_group": "P6_3/mmc", "share_of_atoms": 0.615, "formation_energy_eV_per_atom": -0.167, "structure_is_from": "the Materials Project"}, {"formula": "SrMg2", "space_group": "P6_3/mmc", "share_of_atoms": 0.231, "formation_energy_eV_per_atom": -0.111, "structure_is_from": "the Materials Project"}, {"formula": "Mg2Ni", "space_group": "P6_222", "share_of_atoms": 0.154, "formation_energy_eV_per_atom": -0.123, "structure_is_from": "the Materials Project"}], "energy_above_that_mixture_meV_per_atom": 97}, "notes_on_the_results": {"notes": ["The formation energy is relative to fcc Sr (ferromagnetic in r²SCAN, unlike the real metal; the moments lower that metal by about 8 meV per Sr atom), hcp Mg and ferromagnetic fcc Ni.", "No lower state came from starting with parallel or opposed spins."]}, "run_times": {"relaxation_and_ground_state": ["The learned potential PET-OMat, first guess at the structure, which DFT may not use (13 atoms): 10 s on 4 vCPUs (AMD EPYC).", "r²SCAN single point, 6 runs (13 atoms): from 15 s (160 k-points, light settings) to 33 s (160 k-points, spin-polarised, light settings) on 4 vCPUs (Intel Xeon), summing to 2.6 min.", "r²SCAN single point, 5 runs: from 14 s (13 atoms, 160 k-points, spin-polarised, light settings) to 28 s (26 atoms, 80 k-points, spin-polarised, light settings) on 16 vCPUs (Intel Xeon), summing to 1.8 min.", "r²SCAN relaxation, 2 runs (13 atoms): 10 s (180 k-points, 5 steps) and 16 s (500 k-points, 4 steps) on 16 vCPUs (Intel Xeon).", "r²SCAN single point with band energies (13 atoms, 256 k-points, bands at 228 k-points): 20 s on 16 vCPUs (Intel Xeon).", "Together these used 53 vCPU-minutes."]}}